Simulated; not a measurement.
{"formula": "BaTi4O6", "space_group": "Pmm2", "property": "Bader charges", "method": {"name": "r²SCAN+U (U = 1.4 eV on Ti), with Bader's analysis of the density", "program": "our DFT code", "known_error": "In our tests on over 100 crystals, our DFT code's and VASP's mean charges of an element differed by 0.01 e in the median, and by about 0.3 e at most, in perchlorates, where our DFT code's match a calculation with all the electrons."}, "notes": ["Sites are numbered by element in the order of the structure's list, and are given only where an element's atoms differ by 0.05 e or more.", "A Bader charge is not an oxidation state: in a salt it's usually smaller, and in an alloy it also counts how the atoms share the space.", "Our own script averages the atoms' charges, and gives any maximum of the density on a bond between two like atoms of a non-metal or metalloid to those atoms.", "The remaining notes are on the crystal's structure and ground state.", "r²SCAN+U can choose the wrong magnetic order, or give one to a crystal that really has none.", "A U can give moments to a compound with one d electron that really has none, as it does the metal SrVO₃, and VO₂, whose ions really pair.", "With a U, an order of the d orbitals can distort a crystal far more than it really does."], "caution": "The crystal's structure or ground state is in some doubt; see the notes after the results.", "values": {"mean_charges_e": {"Ba": 1.59, "Ti": 1.62, "O": -1.35}, "charges_of_unlike_sites_e": {"Ti1": 1.28, "Ti2": 1.41, "Ti3": 1.9}, "mean_basin_volumes_Å3": {"Ba": 21.1, "Ti": 9.9, "O": 12.3}}, "structure": {"cell": {"a": 4.059, "b": 8.228, "c": 4.019}, "sites": [["Ba", "1a", 0, 0, 0], ["Ti", "1b", 0, 0.5, 0.4968], ["Ti", "1d", 0.5, 0.5, 0.9975], ["Ti", "2h", 0.5, 0.2378, 0.498], ["O", "1b", 0, 0.5, 0.9982], ["O", "1c", 0.5, 0, 0.5068], ["O", "2g", 0, 0.2497, 0.5025], ["O", "2h", 0.5, 0.2496, 0.0051]], "relaxed_in": "r²SCAN+U (U = 1.4 eV on Ti)", "starting_structure": "a calculated one from the Alexandria database"}, "ground_state": {"method": "r²SCAN+U", "program": "our DFT code", "energy_above_hull_meV_per_atom": 62, "magnetic_order": "antiferromagnetic"}, "notes_on_the_results": {"notes": ["The remaining notes are on the crystal's structure and ground state.", "The crystal's structure is within 0.1 Å of space group P4/mmm.", "The crystal's relaxation began in space group P4/mmm with 11 atoms in the primitive cell, and didn't keep that symmetry.", "The lowest calculated mixture of competing phases rests on the fitted energy of Ti, with which that metal's compounds are usually off by 0.1 eV for each of its atoms, and seldom by over 0.3. Alloys and other metal-rich compounds of Ti are left out in r²SCAN+U, and one of them might lower the mixture.", "Against the structure on which the magnetic orders were first compared, the lowest one's relaxation strains the crystal by up to 1.2%."]}, "run_times": {"this_property": ["Our DFT code, r²SCAN+U single point with Bader charges (22 atoms, 400 k-points, spin-polarised): 76 s on 16 vCPUs (AMD EPYC)."]}}